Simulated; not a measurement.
{"formula": "HgAl2Se4", "space_group": "Fd-3m", "property": "elastic stiffness", "method": {"name": "r²SCAN, from the stresses under strains of about 1% with the atoms relaxed, at 0 K", "program": "dft", "known_error": "In our tests of r²SCAN on semiconductors and insulators without moments, the bulk modulus was typically 6% from the measured one (167 crystals), and the shear modulus 4%, mostly too high (57)."}, "notes": ["The constants are the independent ones, in Voigt's notation.", "The first three moduli are a polycrystal's, as Hill's means of Reuss's and Voigt's bounds, and they give the sound speeds and the Debye temperature. The hydrostatic bulk modulus is a single crystal's, in the limit of zero pressure. The minimum conductivity is Cahill's estimate of what vibrations alone would carry in the same solid fully disordered, at high temperature, and isn't the crystal's.", "An elastically stable crystal can still have unstable vibrations.", "The values leave out spin–orbit coupling.", "The remaining notes are on the crystal's structure and ground state.", "A real form can lie above another if it is made at high pressure or temperature. DFT can also misrank two forms, as r²SCAN puts rutile above anatase, and hcp Co above bcc.", "With spin–orbit coupling a gap in r²SCAN is usually too narrow, so it needn't be nearer the real one than the gap without."], "caution": "Some of these results are doubtful; see the notes after them.", "values": {"bulk_modulus_GPa": 70.7, "shear_modulus_GPa": 27.3, "young_modulus_GPa": 72.6, "poisson_ratio": 0.33, "elastically_stable": true, "elastic_constants_GPa": {"C11": 87.3, "C12": 62.4, "C44": 45.9}, "density_g_per_cm3": 5.87, "hydrostatic_bulk_modulus_GPa": 70.7, "bulk_modulus_bounds_GPa": [70.7, 70.7], "shear_modulus_bounds_GPa": [22.1, 32.5], "universal_anisotropy_index": 2.4, "bulk_over_shear_modulus": 2.59, "young_moduli_along_x_y_z_GPa": [35.3, 35.3, 35.3], "linear_compressibilities_along_x_y_z_per_TPa": [4.71, 4.71, 4.71], "longitudinal_sound_speed_km_per_s": 4.27, "transverse_sound_speed_km_per_s": 2.16, "mean_sound_speed_km_per_s": 2.42, "debye_temperature_K": 253, "minimum_lattice_thermal_conductivity_W_per_m_K": 0.59}, "measured": ["Measured on HgAl2Se4 (defect chalcopyrite, I-4): bulk modulus 66 GPa (second-order Birch-Murnaghan fit, high-pressure X-ray diffraction).", "Measured: density 6.06 g/cm³ (spinel, metastable high-pressure phase, X-ray density)."], "structure": {"origin_choice": 2, "cell": {"a": 10.89}, "sites": [["Hg", "8a", 0.125, 0.125, 0.125], ["Al", "16d", 0.5, 0.5, 0.5], ["Se", "32e", 0.2642, 0.2642, 0.2642]], "relaxed_in": "r²SCAN", "starting_structure": "a calculated one from the Materials Project"}, "ground_state": {"method": "r²SCAN", "program": "dft", "energy_above_hull_meV_per_atom": 55, "magnetic_order": "none"}, "notes_on_the_results": {"notes": ["The crystal is so anisotropic that its polycrystal's shear modulus, and what follows from that, is only a rough guide.", "The remaining notes are on the crystal's structure and ground state.", "The crystal lies 55 meV per atom above another structure of this formula, a measured one (COD 1537368) in space group I-4.", "Without spin–orbit coupling, a narrow gap in r²SCAN of a compound of Sb, Te, Hg or Tl can be too wide as well as too narrow."]}, "run_times": {"this_property": ["r²SCAN relaxation in a fixed cell for the elastic constants, 3 runs (14 atoms, 6×6×6 k-mesh): from 20 s (1 step) to 4.7 min (3 steps) on 4 vCPUs, summing to 6.0 min."]}}